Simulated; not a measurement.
{"formula": "SrSn2F6", "space_group": "C2/c", "property": "band gap", "method": {"name": "HSE06, without phonons or spin–orbit coupling, but for the values that name the coupling", "program": "dft", "known_error": "In our tests on ten ionic halides to which it gave 4 to 6 eV, HSE06 was 1.1 to 2.6 eV narrower than the measured band gap."}, "notes": ["HSE06's band edges were sought on its k-mesh, at points where the ground state's bands lie at or near their edges, and where its own levels pointed to a narrower gap. So a place that symmetry doesn't fix is usually taken from those bands, and is only rough.", "The change that spin–orbit coupling makes to the gap is from HSE06 made self-consistent with it.", "Coordinates of k are in the reciprocal axes of the conventional cell."], "caution": "The crystal's structure or ground state is in some doubt; see the notes after the results.", "values": {"band_gap_eV": 4.49, "gap_type": "indirect", "valence_top_at": "near k = (0, 0.47, 0)", "conduction_bottom_at": "near k = (0, 0.64, 0.29)", "least_direct_gap_eV": 4.61, "least_direct_gap_at": "near k = (0, 0.62, 0)", "band_gap_with_spin_orbit_eV": 4.48, "least_direct_gap_with_spin_orbit_eV": 4.59}, "structure": {"cell": {"a": 11.547, "b": 7.908, "c": 7.944, "beta": 124}, "sites": [["Sr", "4e", 0, 0.1356, 0.25], ["Sn", "8f", 0.1671, 0.4114, 0.7657], ["F", "8f", 0.0831, 0.3567, 0.1267], ["F", "8f", 0.1326, 0.0115, 0.5976], ["F", "8f", 0.2048, 0.3942, 0.5327]], "relaxed_in": "r²SCAN", "starting_structure": "a calculated one from the Alexandria database"}, "ground_state": {"method": "r²SCAN", "program": "dft", "energy_above_hull_meV_per_atom": 18, "band_gap_eV": 3.89, "band_gap_with_spin_orbit_eV": 3.87, "magnetic_order": "none"}, "notes_on_the_results": {"notes": ["The remaining notes are on the crystal's structure and ground state.", "The crystal lies 18 meV per atom above another structure of this formula, one built by analogy in space group P-1."]}, "run_times": {"this_property": ["HSE06 single point with band energies, 2 runs (18 atoms): 24 s (16 k-points, bands at 3 k-points) and 35 s (3×3×3 k-mesh, bands at 9 k-points) on 16 vCPUs (AMD EPYC).", "HSE06+SOC single point with band energies (18 atoms, 16 k-points, bands at 3 k-points): 1.7 min on 32 vCPUs (AMD EPYC).", "Together these used 70 vCPU-minutes."]}}